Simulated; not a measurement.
{"material": "A free film of polar orthorhombic (Pca2₁) HfO2 with (001) faces, 6 layers of cations thick, at its crystal's own lattice, with 2 × (H2O taken up) on each face of the cell, with 1 × (H⁺ taken off on the polarisation's positive face and H⁺ added on its negative one) in the cell", "series": ["A free film of a compound in the phase polar orthorhombic (Pca2₁) with (001) faces, 6 layers of cations thick, at its crystal's own lattice, with 2 × (H2O taken up) on each face of the cell, with 1 × (H⁺ taken off on the polarisation's positive face and H⁺ added on its negative one) in the cell. What changes is the compound.", "A free film of polar orthorhombic (Pca2₁) HfO2 with (001) faces, at its crystal's own lattice, with 2 × (H2O taken up) on each face of the cell, with 1 × (H⁺ taken off on the polarisation's positive face and H⁺ added on its negative one) in the cell. What changes is the thickness.", "A free film of polar orthorhombic (Pca2₁) HfO2 with (001) faces, 6 layers of cations thick, at its crystal's own lattice, with n × (H2O taken up) on each face of the cell, with 1 × (H⁺ taken off on the polarisation's positive face and H⁺ added on its negative one) in the cell. What changes is the number n.", "A free film of polar orthorhombic (Pca2₁) HfO2 with (001) faces, 6 layers of cations thick, at its crystal's own lattice, with 2 × (H2O taken up) on each face of the cell. What changes is what cancels the polarisation's bound charge."], "method": "Plane-wave PAW DFT in VASP 6.6.1, with static nuclei and a 600 eV cutoff, on a neutral periodic film of Hf12O28H8 with 14 Å of vacuum and a dipole correction. It was cut from the crystal's r²SCAN+rVV10 structure (indexed on a cell of 5.225, 5.015 and 5.038 Å at 90.0°, 90.0° and 90.0°), with a face of 5.015 × 5.225 Å at 90.0°. Energies are on a 2×2 k-mesh that is shifted off Γ. Levels are on a 2×2 one with Γ, which can miss a band's edge, and so are HSE06's energies, as differences from r²SCAN+rVV10's. One-shot HSE06 is HSE06's energy and levels on r²SCAN+rVV10's orbitals, without self-consistency. There is no vibrational energy, substrate or electrode. The learned potential PET-MAD, with an electrostatic term of ours, relaxed 1086 arrangements of a face on 1 cut of the crystal, with the inside held, and then 45 whole films. It also relaxed 1 start made from the forms that like films take at another thickness or strain, in a smaller cell or in a like compound. With steps from PET-MAD, r²SCAN+rVV10 relaxed 3 structures, and this is the lowest that keeps the phase. The others ended +0.03 and +0.03 eV from it. No larger cell was searched, and no other phase unless this film or a like one fell into it. Every atom was free, with no symmetry. The other functionals' values are single points on that structure and on its crystal's. By our own marks, a film keeps its phase if at most a twentieth of its middle layers' bonds break, as few are new, and as vectors they lie within 0.35 Å of the crystal's on average. A bond that moves by over 1.2 Å counts as broken.", "known_errors": ["We have no measured energy for this sort of ending.", "The crystals' ionisation energies in HSE06, one-shot or self-consistent, against 9 from photoemission on oxides and GaN: 7% off on average (our mark is 10%), and 3 are too large in size; the changes between them are 71% off (mark 50%), and 24 of 27 go the right way. This missed our marks.", "A search with twice the effort, from another seed, found a lower form, by over 0.02 J/m², in 3 of 34 films with an ending or moved ions that keep their phase. The largest gain was 0.09 J/m², or 8% of their mean surface energy.", "The records give the forms so found, but a film with no such start may have missed as much.", "With hydrogen on the faces, the levels depend on which of several nearly tied arrangements is lowest. In 33 of our first 94 watered films with several forms, those within 0.1 eV of each other differed by over 0.5 eV in the vacuum's step, and by up to 1.9 eV, or 30% of an ionisation energy.", "In PBEsol, Quantum ESPRESSO's energies for each area differ from VASP's by 1.1% on average, in 82 of our bare films.", "On average over the 348 of our bare HfO2 films that had both, one-shot HSE06 differs from self-consistent HSE06 by 0.3% in the energy for each area, +0.05 eV (+0.6%) in the ionisation energy and +0.13 eV (+2.5%) in the gap.", "Another code, our DFT code, with its own PAW files, puts the polar, antipolar and tetragonal crystals' r²SCAN+rVV10 energies over the monoclinic's within 2.1 meV per cation of VASP's, and within 3.5%."], "doubts": ["Some of these results are doubtful; see the notes after them."], "thickness_at_the_crystal's_density_nm": 1.51, "r²SCAN+rVV10_phase": "Of the 42 bonds that its middle has as cut, it has broken 0, and it has made 0 new. As vectors they lie 0.03 Å from the crystal's. The coordination there is 6.8. So it keeps its phase.", "energies": {"about": "The film's energy over that of its crystal and the gases, for the area of its two faces, so it's their mean. The cell takes up 4 H2O, as free molecules at 0 K.", "surface_energy_J_per_m2": {"r²SCAN+rVV10": -0.182, "r²SCAN": -0.226, "PBEsol": -0.293, "LDA": -0.626, "one-shot HSE06": -0.096, "HSE06": -0.101}, "the_compound's_usual_phase": "monoclinic (P2₁/c)", "the_film's_energy_over_that_phase's_crystal_and_the_gases_meV_per_cation": {"r²SCAN+rVV10": -4.8, "r²SCAN": 0.2, "PBEsol": -20.0, "LDA": -122.0, "one-shot HSE06": 45.7, "HSE06": 44.9}, "its_own_crystal's_part_of_that_meV_per_cation": {"r²SCAN+rVV10": 44.8, "r²SCAN": 61.7, "PBEsol": 60.0, "LDA": 48.6, "one-shot HSE06": 71.9, "HSE06": 72.4}, "coverage": "7.63 × (H2O taken up) per nm²", "energy_of_the_change_from_the_bare_film_eV": {"for": "the whole cell", "r²SCAN+rVV10": -6.779, "r²SCAN": -5.872, "PBEsol": -5.858, "LDA": -7.97, "one-shot HSE06": -4.836, "HSE06": -4.831, "methods_agree_on_the_sign": "yes"}}, "r²SCAN+rVV10_stress": {"about": "The film's stress beyond its crystal's, as the mean of its two faces. It's positive where a face would shrink, and x is along the cell's first axis.", "surface_stress_N_per_m": {"xx": 0.02, "yy": -1.37, "xy": -0.42}}, "r²SCAN+rVV10_polarisation": {"the_crystal's_bound_charge_by_formal_charges": "0.91 e on each face of the cell (56 μC/cm²), positive on the bottom", "opposite_charge_of_the_moved_ions_e": 1, "cations'_mean_shift_against_the_anions_along_x_y_and_the_normal_A": {"in_the_crystal": [0.0, 0.0, -0.287], "in_the_film's_middle": [-0.002, -0.002, -0.311]}, "about_that_shift": "The film's is the crystal's, plus the mean change in each middle cation's offset from the centre of the 8 anions that are its nearest in the unstrained crystal.", "that_shift_in_the_middle_along_the_crystal's_as_percent_of_it": 108}, "levels_eV": {"the_top's_vacuum_over_the_bottom's": {"r²SCAN+rVV10": -0.74, "r²SCAN": -0.75, "PBEsol": -0.69, "LDA": -0.67, "HSE06": -0.88}, "about_the_edges": "Against the vacuum beside each face. The film's own edges are its last filled and first empty levels, wherever in the film they lie. The crystal's edges are those of the bulk, placed by the mean potential at the middle layers' cations, so they leave out surface states and confinement.", "the_film's_own_edges": {"r²SCAN+rVV10": {"top": {"ionisation_energy": 5.27, "electron_affinity": 0.64}, "bottom": {"ionisation_energy": 6.03, "electron_affinity": 1.4}, "gap": 4.63}, "one-shot HSE06": {"top": {"ionisation_energy": 6.03, "electron_affinity": 0.65}, "bottom": {"ionisation_energy": 6.8, "electron_affinity": 1.41}, "gap": 5.38}, "HSE06": {"top": {"ionisation_energy": 5.9, "electron_affinity": 0.67}, "bottom": {"ionisation_energy": 6.78, "electron_affinity": 1.55}, "gap": 5.23}}, "the_crystal's_edges": {"r²SCAN+rVV10": {"top": {"ionisation_energy": 5.33, "electron_affinity": 0.32}, "bottom": {"ionisation_energy": 6.09, "electron_affinity": 1.09}, "gap": 5.01}, "one-shot HSE06": {"top": {"ionisation_energy": 6.09, "electron_affinity": -0.19}, "bottom": {"ionisation_energy": 6.85, "electron_affinity": 0.57}, "gap": 6.27}, "HSE06": {"top": {"ionisation_energy": 6.0, "electron_affinity": -0.18}, "bottom": {"ionisation_energy": 6.88, "electron_affinity": 0.7}, "gap": 6.18}}}, "r²SCAN+rVV10_structure": {"about": "Coordinations are Hoppe's effective ones, with their weighted bond lengths. An anion's charge is Bader's, with its hydrogens'. A face's anions are those down to 1.2 Å under its outer layer of cations.", "space_group_within_0.05_A": "P1", "its_cut_leaves_two_like_faces": false, "the_crystal": {"coordination": 6.8, "bond_A": 2.131, "bader_charge_e": 2.66, "anions": ["4 O on 3 cations at 2.10 Å, -1.32 e", "4 O on 4 cations at 2.17 Å, -1.34 e"]}, "layers_of_cations_from_the_top": {"coordination": [6.8, 6.7, 6.8, 6.8, 6.8, 6.8], "bond_A": [2.128, 2.131, 2.131, 2.131, 2.132, 2.128], "bader_charge_e": [2.67, 2.66, 2.66, 2.66, 2.66, 2.66]}, "spacings_between_them_A": [2.506, 2.521, 2.514, 2.507, 2.515], "their_changes_from_the_crystal's_percent": [-0.5, 0.1, -0.2, -0.5, -0.2], "each_face's_anions_and_any_foreign_ones_inside": {"top": ["2 O on 3 cations at 2.09 Å, -1.31 e", "1 O on 4 cations at 2.18 Å, -1.34 e", "1 OH on 1 cation at 2.14 Å, -0.69 e", "2 OH on 2 cations at 2.18 Å, -0.68 e", "1 OH2 on 1 cation at 2.25 Å, -0.02 e"], "bottom": ["1 O on 2 cations at 2.01 Å, -1.30 e", "3 OH on 2 cations at 2.16 Å, -0.68 e"]}, "cell_A": [[5.015, 0.0, 0.0], [0.0, 5.225, 0.0], [0.0, 0.0, 31.3]], "fractional_positions": {"H": "0.9233 0.1418 0.7756; 0.4654 0.3088 0.7648; 0.9881 0.7494 0.7601; 0.8294 0.4941 0.7479; 0.3074 0.9432 0.7458; 0.2007 0.4934 0.2610; 0.7131 0.8942 0.2548; 0.4751 0.2379 0.2244", "O": "0.0114 0.5601 0.7536; 0.9768 0.0371 0.7520; 0.5382 0.3380 0.7368; 0.4507 0.8345 0.7347; 0.9317 0.3584 0.6734; 0.0564 0.8542 0.6720; 0.4518 0.2358 0.6577; 0.5436 0.7339 0.6568; 0.9266 0.1307 0.5937; 0.0740 0.6295 0.5936; 0.4591 0.2644 0.5762; 0.5415 0.7644 0.5761; 0.0762 0.8700 0.5143; 0.9255 0.3692 0.5139; 0.5435 0.7352 0.4953; 0.4581 0.2356 0.4952; 0.0777 0.6263 0.4348; 0.9228 0.1254 0.4341; 0.5428 0.7614 0.4149; 0.4560 0.2596 0.4145; 0.9133 0.3776 0.3560; 0.0782 0.8718 0.3547; 0.5395 0.7353 0.3346; 0.4495 0.2390 0.3332; 0.9194 0.1266 0.2797; 0.0835 0.6195 0.2754; 0.5679 0.7669 0.2542; 0.4265 0.2711 0.2536", "Hf": "0.7295 0.0344 0.6962; 0.2674 0.5386 0.6949; 0.7356 0.4667 0.6155; 0.2646 0.9666 0.6155; 0.7323 0.0321 0.5350; 0.2686 0.5321 0.5349; 0.2680 0.9657 0.4548; 0.7315 0.4644 0.4544; 0.2645 0.5331 0.3750; 0.7315 0.0317 0.3740; 0.7240 0.4554 0.2944; 0.2681 0.9633 0.2940"}}, "notes_on_the_results": {"doubts": ["The bare film leaves this phase, so the energy of the change from it includes that, and is only rough. "]}, "run_times": ["a crystal's r²SCAN+rVV10 relaxation in VASP, with steps from PET-MAD (12 atoms): 430 s on 8 vCPUs (AMD EPYC).", "a search of the faces with the learned potential PET-MAD, 5 runs (36 to 48 atoms): 326 to 597 s each on 16 vCPUs (AMD EPYC, Intel Xeon).", "a film's r²SCAN+rVV10 relaxation in VASP, with steps from PET-MAD, 13 runs (36 to 48 atoms): 420 to 2,202 s each on 16 vCPUs (AMD EPYC, Intel Xeon).", "relaxations with the learned potential PET-MAD, 3 runs (36 to 48 atoms): 33 to 85 s each on 8 vCPUs (AMD EPYC, Intel Xeon).", "a film's single points in VASP, in r²SCAN+rVV10, r²SCAN, PBEsol and the LDA, with Bader's charges by critic2, 2 runs (36 to 48 atoms): 592 to 962 s each on 16 vCPUs (AMD EPYC).", "a film's one-shot HSE06 single point in VASP, after one in r²SCAN+rVV10, 2 runs (36 to 48 atoms): 302 to 404 s each on 16 vCPUs (AMD EPYC).", "a film's HSE06 single point in VASP, after one in r²SCAN+rVV10, 2 runs (36 to 48 atoms): 1,267 to 2,346 s each on 32 vCPUs (AMD EPYC).", "a crystal's single points in VASP, in r²SCAN+rVV10, r²SCAN, PBEsol and the LDA, with Bader's charges by critic2, 2 runs (12 atoms): 144 to 257 s each on 8 vCPUs (AMD EPYC).", "a crystal's one-shot HSE06 single point in VASP, after one in r²SCAN+rVV10, 3 runs (12 atoms): 109 to 135 s each on 8 vCPUs (AMD EPYC).", "a crystal's HSE06 single point in VASP, after one in r²SCAN+rVV10 (12 atoms): 427 s on 16 vCPUs (AMD EPYC).", "a crystal's HSE06 single point in VASP, after one in r²SCAN+rVV10, 2 runs (12 atoms): 583 to 599 s each on 32 vCPUs (AMD EPYC).", "a crystal's r²SCAN+rVV10 relaxation in VASP, with steps from PET-MAD (12 atoms): 473 s on 16 vCPUs (AMD EPYC).", "a crystal's single points in VASP, in r²SCAN+rVV10, r²SCAN, PBEsol and the LDA, with Bader's charges by critic2 (12 atoms): 176 s on 16 vCPUs (AMD EPYC).", "a film's relaxation in VASP, with steps from PET-MAD, with no result: 3,354 s on 16 vCPUs (Intel Xeon).", "a molecule's r²SCAN+rVV10 relaxation in VASP, and its single points in the other functionals (3 atoms): 457 s on 16 vCPUs (AMD EPYC)."]}